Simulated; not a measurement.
{"series": "recombinative desorption, as the reaction changes (crystal: Al₀.₅Ga₀.₅N; face: (10-10); cover of the other sites: none; site: two bonded surface atoms)", "what_changes": "the reaction", "about": "These values are gathered from the members' own records, and the series may have further members that aren't given here. A pair of members is compared in the methods that have both. The methods disagree on it if two put it in opposite orders, each by more than any stated margin, and it's otherwise too close to tell if one is within that margin. Signs are counted likewise. A percentage is null where the mean size is within the margin. Agreement between methods doesn't show that they're right.", "quantities": [{"quantity": "the barrier from the lowest earlier minimum on the surface to the saddle, in eV", "methods_and_checks": ["Plane-wave PAW DFT on slabs in the DFT code, with no zero-point terms. A learned potential proposed the structures, r²SCAN+rVV10 converged them, and any other method is a single point on those. This sort of step missed our check against measurements. Against 6 measured barriers to the desorption of H₂ from Si, Ge and diamond, and of HCl and HBr from Ge, with zero-point terms added and the lowest of our mechanisms for each, r²SCAN+rVV10 was off by 0.33 eV on average (15% of their mean size), and too high in 4. On the same structures the error was 0.34 eV (15%) in HSE06-D3(BJ), 0.43 eV (19%) in rev-vdW-DF2, 0.49 eV (21%) in RPBE. Of 8 differences over 0.3 eV between those cases, r²SCAN+rVV10 had the right sign in 8, and was off by 0.63 eV (39%) on average. Most of the references rest on desorption peaks with an assumed prefactor, and are uncertain by about 15%. The largest misses, on diamond, are each for one mechanism. RPBE has no dispersion term, so can put a state that dispersion binds, as it does a large adsorbed molecule, far too high. The methods' agreement is therefore also counted without it."], "members": [{"member": "CH₃* + H* → CH₄(g), at two bonded surface atoms (Ga–CH₃ and N–H)", "r²SCAN+rVV10": 2.36, "HSE06-D3(BJ)": 2.42, "rev-vdW-DF2": 2.3, "RPBE": 2.34, "ωB97M-V": 2.57}, {"member": "H* + H* → H₂(g), at two bonded surface atoms (Ga–H and N–H)", "r²SCAN+rVV10": 2.44, "HSE06-D3(BJ)": 2.49, "rev-vdW-DF2": 2.36, "RPBE": 2.38, "ωB97M-V": 2.64}], "agreement": {"margin": 0.03, "all methods but RPBE": {"on_each_member's_sign": {"agree": 2, "disagree": 0}, "on_each_pair's_order": {"agree": 1, "disagree": 0}}, "all methods": {"on_each_member's_sign": {"agree": 2, "disagree": 0}, "on_each_pair's_order": {"agree": 1, "disagree": 0}}, "HSE06-D3(BJ) against r²SCAN+rVV10": {"on_each_member's_sign": {"agree": 2, "disagree": 0}, "on_each_pair's_order": {"agree": 1, "disagree": 0}, "mean_difference": 0.055, "mean_absolute_difference_as_percent_of_the_mean_size": 2.3, "mean_absolute_difference_in_changes_between_members_as_percent_of_their_mean_size": 12.5}, "rev-vdW-DF2 against r²SCAN+rVV10": {"on_each_member's_sign": {"agree": 2, "disagree": 0}, "on_each_pair's_order": {"agree": 1, "disagree": 0}, "mean_difference": -0.07, "mean_absolute_difference_as_percent_of_the_mean_size": 2.9, "mean_absolute_difference_in_changes_between_members_as_percent_of_their_mean_size": 25.0}, "ωB97M-V against r²SCAN+rVV10": {"on_each_member's_sign": {"agree": 2, "disagree": 0}, "on_each_pair's_order": {"agree": 1, "disagree": 0}, "mean_difference": 0.205, "mean_absolute_difference_as_percent_of_the_mean_size": 8.5, "mean_absolute_difference_in_changes_between_members_as_percent_of_their_mean_size": 12.5}, "RPBE against r²SCAN+rVV10": {"on_each_member's_sign": {"agree": 2, "disagree": 0}, "on_each_pair's_order": {"agree": 1, "disagree": 0}, "mean_difference": -0.04, "mean_absolute_difference_as_percent_of_the_mean_size": 1.7, "mean_absolute_difference_in_changes_between_members_as_percent_of_their_mean_size": 50.0}}}, {"quantity": "the largest rise on the whole way from the reactants to the products, any desorption included, in eV", "methods_and_checks": ["Plane-wave PAW DFT on slabs in the DFT code, with no zero-point terms. A learned potential proposed the structures, r²SCAN+rVV10 converged them, and any other method is a single point on those. This sort of step missed our check against measurements. Against 6 measured barriers to the desorption of H₂ from Si, Ge and diamond, and of HCl and HBr from Ge, with zero-point terms added and the lowest of our mechanisms for each, r²SCAN+rVV10 was off by 0.33 eV on average (15% of their mean size), and too high in 4. On the same structures the error was 0.34 eV (15%) in HSE06-D3(BJ), 0.43 eV (19%) in rev-vdW-DF2, 0.49 eV (21%) in RPBE. Of 8 differences over 0.3 eV between those cases, r²SCAN+rVV10 had the right sign in 8, and was off by 0.63 eV (39%) on average. Most of the references rest on desorption peaks with an assumed prefactor, and are uncertain by about 15%. The largest misses, on diamond, are each for one mechanism. RPBE has no dispersion term, so can put a state that dispersion binds, as it does a large adsorbed molecule, far too high. The methods' agreement is therefore also counted without it."], "members": [{"member": "CH₃* + H* → CH₄(g), at two bonded surface atoms (Ga–CH₃ and N–H)", "r²SCAN+rVV10": 2.36, "HSE06-D3(BJ)": 2.42, "rev-vdW-DF2": 2.3, "RPBE": 2.34, "ωB97M-V": 2.57}, {"member": "H* + H* → H₂(g), at two bonded surface atoms (Ga–H and N–H)", "r²SCAN+rVV10": 2.44, "HSE06-D3(BJ)": 2.49, "rev-vdW-DF2": 2.36, "RPBE": 2.38, "ωB97M-V": 2.64}], "agreement": {"margin": 0.03, "all methods but RPBE": {"on_each_member's_sign": {"agree": 2, "disagree": 0}, "on_each_pair's_order": {"agree": 1, "disagree": 0}}, "all methods": {"on_each_member's_sign": {"agree": 2, "disagree": 0}, "on_each_pair's_order": {"agree": 1, "disagree": 0}}, "HSE06-D3(BJ) against r²SCAN+rVV10": {"on_each_member's_sign": {"agree": 2, "disagree": 0}, "on_each_pair's_order": {"agree": 1, "disagree": 0}, "mean_difference": 0.055, "mean_absolute_difference_as_percent_of_the_mean_size": 2.3, "mean_absolute_difference_in_changes_between_members_as_percent_of_their_mean_size": 12.5}, "rev-vdW-DF2 against r²SCAN+rVV10": {"on_each_member's_sign": {"agree": 2, "disagree": 0}, "on_each_pair's_order": {"agree": 1, "disagree": 0}, "mean_difference": -0.07, "mean_absolute_difference_as_percent_of_the_mean_size": 2.9, "mean_absolute_difference_in_changes_between_members_as_percent_of_their_mean_size": 25.0}, "ωB97M-V against r²SCAN+rVV10": {"on_each_member's_sign": {"agree": 2, "disagree": 0}, "on_each_pair's_order": {"agree": 1, "disagree": 0}, "mean_difference": 0.205, "mean_absolute_difference_as_percent_of_the_mean_size": 8.5, "mean_absolute_difference_in_changes_between_members_as_percent_of_their_mean_size": 12.5}, "RPBE against r²SCAN+rVV10": {"on_each_member's_sign": {"agree": 2, "disagree": 0}, "on_each_pair's_order": {"agree": 1, "disagree": 0}, "mean_difference": -0.04, "mean_absolute_difference_as_percent_of_the_mean_size": 1.7, "mean_absolute_difference_in_changes_between_members_as_percent_of_their_mean_size": 50.0}}}, {"quantity": "the reaction energy, in eV", "methods_and_checks": ["Plane-wave PAW DFT on slabs in the DFT code, with no zero-point terms. A learned potential proposed the structures, r²SCAN+rVV10 converged them, and any other method is a single point on those. This sort of step missed our check against measurements. Against 6 measured barriers to the desorption of H₂ from Si, Ge and diamond, and of HCl and HBr from Ge, with zero-point terms added and the lowest of our mechanisms for each, r²SCAN+rVV10 was off by 0.33 eV on average (15% of their mean size), and too high in 4. On the same structures the error was 0.34 eV (15%) in HSE06-D3(BJ), 0.43 eV (19%) in rev-vdW-DF2, 0.49 eV (21%) in RPBE. Of 8 differences over 0.3 eV between those cases, r²SCAN+rVV10 had the right sign in 8, and was off by 0.63 eV (39%) on average. Most of the references rest on desorption peaks with an assumed prefactor, and are uncertain by about 15%. The largest misses, on diamond, are each for one mechanism. RPBE has no dispersion term, so can put a state that dispersion binds, as it does a large adsorbed molecule, far too high. The methods' agreement is therefore also counted without it."], "members": [{"member": "CH₃* + H* → CH₄(g), at two bonded surface atoms (Ga–CH₃ and N–H)", "r²SCAN+rVV10": 1.63, "HSE06-D3(BJ)": 1.72, "rev-vdW-DF2": 1.47, "RPBE": 1.1, "ωB97M-V": 1.71}, {"member": "H* + H* → H₂(g), at two bonded surface atoms (Ga–H and N–H)", "r²SCAN+rVV10": 1.91, "HSE06-D3(BJ)": 2.0, "rev-vdW-DF2": 1.73, "RPBE": 1.57, "ωB97M-V": 1.99}], "agreement": {"margin": 0.03, "all methods but RPBE": {"on_each_member's_sign": {"agree": 2, "disagree": 0}, "on_each_pair's_order": {"agree": 1, "disagree": 0}}, "all methods": {"on_each_member's_sign": {"agree": 2, "disagree": 0}, "on_each_pair's_order": {"agree": 1, "disagree": 0}}, "HSE06-D3(BJ) against r²SCAN+rVV10": {"on_each_member's_sign": {"agree": 2, "disagree": 0}, "on_each_pair's_order": {"agree": 1, "disagree": 0}, "mean_difference": 0.09, "mean_absolute_difference_as_percent_of_the_mean_size": 5.1, "mean_absolute_difference_in_changes_between_members_as_percent_of_their_mean_size": 0.0}, "rev-vdW-DF2 against r²SCAN+rVV10": {"on_each_member's_sign": {"agree": 2, "disagree": 0}, "on_each_pair's_order": {"agree": 1, "disagree": 0}, "mean_difference": -0.17, "mean_absolute_difference_as_percent_of_the_mean_size": 9.6, "mean_absolute_difference_in_changes_between_members_as_percent_of_their_mean_size": 7.1}, "ωB97M-V against r²SCAN+rVV10": {"on_each_member's_sign": {"agree": 2, "disagree": 0}, "on_each_pair's_order": {"agree": 1, "disagree": 0}, "mean_difference": 0.08, "mean_absolute_difference_as_percent_of_the_mean_size": 4.5, "mean_absolute_difference_in_changes_between_members_as_percent_of_their_mean_size": 0.0}, "RPBE against r²SCAN+rVV10": {"on_each_member's_sign": {"agree": 2, "disagree": 0}, "on_each_pair's_order": {"agree": 1, "disagree": 0}, "mean_difference": -0.435, "mean_absolute_difference_as_percent_of_the_mean_size": 24.6, "mean_absolute_difference_in_changes_between_members_as_percent_of_their_mean_size": 67.9}}}]}